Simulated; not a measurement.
{"formula": "Hf2ZrPd4Si4", "space_group": "Immm", "property": "plasma frequency and Fermi velocity", "method": {"name": "r²SCAN", "program": "The DFT code and BoltzTraP2 26.3.1", "known_error": "In our tests on 28 metals, its plasma frequencies missed the measured ones by 13% in the median and were mostly too high, most of all in the magnets Fe and FeSn, at 1.7 and 2.6 times the measured."}, "notes": ["BoltzTraP2 interpolated the bands from 4063 irreducible k-points. The sums over the Fermi surface are at 300 K, without spin–orbit coupling. The plasma frequency is Drude's, unscreened. All electrons are taken to have one mean free path λ, which isn't calculated. Correlations that make electrons heavier are left out."], "structure": {"cell": {"a": 3.966, "b": 6.778, "c": 13.045}, "sites": [["Hf", "4i", 0, 0, 0.3785], ["Zr", "2b", 0, 0.5, 0.5], ["Pd", "8l", 0, 0.2039, 0.1738], ["Si", "4g", 0, 0.3158, 0], ["Si", "4j", 0.5, 0, 0.2147]], "relaxed_in": "r²SCAN", "starting_structure": "a calculated one from the Open Quantum Materials Database"}, "values": {"plasma_frequency_eV": 1.69, "rms_fermi_velocity_1e5_m_per_s": 3.38, "resistivity_times_mean_free_path_1e-16_ohm_m2": 69.4, "lowest_plasma_frequency_eV": 1.17, "highest_plasma_frequency_eV": 2.05, "resistivity_times_mean_free_path_along_best_axis_1e-16_ohm_m2": 49.0, "resistivity_times_mean_free_path_along_worst_axis_1e-16_ohm_m2": 116}, "ground_state": {"method": "r²SCAN", "program": "dft", "energy_above_hull_meV_per_atom": 11, "magnetic_order": "none"}, "notes_on_the_results": {"notes": ["The plasma frequency is 2.05 eV along a, 1.73 along b and 1.17 along c, with a root mean square of 1.69. On their own k-mesh, these sums have 0.15 states per eV and atom at the Fermi level.", "The resistivity times λ is 49.0 × 10⁻¹⁶ Ω m² along a, 70.2 along b and 116 along c, with a harmonic mean of 69.4."]}, "run_times": {"this_property": ["r²SCAN single point with band energies, 12 runs (11 atoms, 240 k-points): from 10 s (bands at 77 k-points) to 42 s (bands at 1,354 k-points) on 16 vCPUs (AMD EPYC), summing to 4.5 min.", "BoltzTraP2, band interpolation and Boltzmann transport, 4 runs (11 atoms): from 3 s (6 bands, 210 irreducible k-points) to 16 s (5 bands, 1,483 irreducible k-points) on 4 vCPUs (AMD EPYC), summing to 29 s.", "BoltzTraP2, band interpolation and Boltzmann transport (11 atoms, 6 bands, 4,063 irreducible k-points): 1.7 min on 32 vCPUs (AMD EPYC).", "Together these used 2.1 vCPU-hours."]}}